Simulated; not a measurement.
{"formula": "MgGa2Se2S2", "space_group": "R-3m", "property": "point defect", "of": {"defect": "Mg vacancy"}, "method": {"name": "HSE06 supercell at one k-point, with the atoms held where r²SCAN+rVV10 left them after a search in PBEsol, and corrected for its size", "program": "VASP 6.6.1, with our DFT code for the band gap and the permittivities, and pydefect 0.10.1 for the correction", "known_error": "This sort of defect wasn't checked systematically, but donors' levels deeper than 0.1 eV were 0.3 eV from measured ones on average, and anion vacancies' 0.5 eV; it binds localised holes less deeply than our study in r²SCAN, by up to 2 eV in the widest gaps."}, "notes": ["Charges from +4 to −2 were calculated, in a supercell of 49 atoms whose images lie 10.1 Å apart. There, at one mean-value k-point, away from Γ, VASP relaxed 32 defect structures with PBEsol, and then, with r²SCAN+rVV10, the best at each charge that the defect held. A relaxation stops, often at its first step in the second functional, once it is predicted to gain under 4 meV more in the first or 8 meV in the second, and that gain is counted. One that runs out of steps may have up to 50 meV left. The size correction (after Kumagai and Oba) uses a static permittivity of 6.6 to 10.4 by axis.", "VASP then ran HSE06 on six of the defect's structures and on the perfect cell, with the atoms held. Those are the states that were stable in r²SCAN or might become so, and the hybrid hasn't tested any other charge. The valence-band top is the perfect cell's highest level, moved by r²SCAN's step from its k-point to the true top, and the gap of 2.4 eV is HSE06's by our DFT code.", "Only the nearest neighbours are listed, so longer bonds may be left out.", "The remaining notes are on the crystal's structure and ground state.", "The gap in r²SCAN+rVV10 is typically 20 to 30% too narrow, by our tests."], "caution": "Some of these results are doubtful; see the notes after them.", "structure": {"cell": {"a": 3.806, "c": 37.604}, "sites": [["Mg", "3a", 0, 0, 0], ["Ga", "6c", 0, 0, 0.2401], ["Se", "6c", 0, 0, 0.1227], ["S", "6c", 0, 0, 0.2982]], "relaxed_in": "r²SCAN+rVV10", "starting_structure": "a calculated one, made by putting other elements into a structure from the Materials Project or the Crystallography Open Database and relaxing it with the learned potential PET-OMat"}, "values": {"host_band_gap_eV": 2.38, "stable_charges": [2, 0, -2], "transition_levels": [{"charges": "+2/0", "above_valence_band_eV": null, "below_conduction_band_eV": null}, {"charges": "0/-2", "above_valence_band_eV": null, "below_conduction_band_eV": null}]}, "ground_state": {"method": "r²SCAN+rVV10", "program": "our DFT code", "energy_above_hull_meV_per_atom": 0, "magnetic_order": "none"}, "notes_on_the_results": {"notes": ["A hybrid can put a charge's structures and spins in another order than r²SCAN+rVV10 does, and tends to favour bonds between anions. So any other one that r²SCAN+rVV10 had relaxed was to be repeated too, if by r²SCAN+rVV10's differences of energy it would come within 0.2 eV of being stable in HSE06, within 0.5 eV at a charge that HSE06 hadn't yet run, or within 0.8 eV where it has more such bonds than r²SCAN+rVV10's choice. None came so near.", "As the Fermi level rises through the gap, the defect's charge goes from +2 to 0, then −2.", "At a charge of −2, its 6 nearest S (at first 2.56 Å away) move about 0.05 Å inwards. At a charge of 0, its 6 nearest S (at first 2.56 Å away) move by up to 0.4 Å inwards, and two S have formed a bond of 2.11 Å. At a charge of +2, one S atom nearby moves 1.9 Å, and then has 2 S at 2.06 Å.", "Where this defect's charge is +2 or +1, an atom has left its site, or a carrier lies some way off, so the defect has no clear centre. The size correction's point charge is then put at whichever of several places, among the defect's parts, makes the correction largest. One point charge describes so extended a defect only roughly, so those energies and their levels are less sure.", "At a charge of +2 at least one starting structure didn't settle, or rearranged the whole cell, and is left out. At a charge of 0 or above, the vacancy's holes can bond the anions around it in many ways. So further starting structures brought those anions together, or moved one towards the empty site. The most promising new structures, if any, were also relaxed in r²SCAN+rVV10, and count where it finds them clearly lower. A still lower one isn't ruled out.", "Separate calculations, on this crystal or similar ones, suggest that, at a charge of +2, +1 or 0, the vacancy may have a lower structure than this search found, in which an atom of another element has left its own site for the empty one. So the values that this is estimated to change most aren't given, and others may be off by some tenths of an eV. The other values and notes are for the structures that were found, which may persist behind a barrier that wasn't calculated.", "At one or more charges, the potentials at the distant atoms, on which the correction for the supercell's size is aligned, disagree among themselves. So that correction is unusually uncertain there, and the values that it's likeliest to spoil aren't given."]}, "run_times": {"this_property": ["Our DFT code, r²SCAN single point, 2 runs (7 atoms): 6 s (100 k-points) and 8 s (256 k-points) on 4 vCPUs (AMD EPYC).", "Our DFT code, r²SCAN single point with band energies, 2 runs (7 atoms, 100 k-points): 6 s (bands at 3 k-points) and 10 s (bands at 59 k-points) on 4 vCPUs (AMD EPYC).", "Our DFT code, HSE06 single point with band energies (7 atoms, 100 k-points, bands at 2 k-points): 6.7 min on 16 vCPUs (AMD EPYC).", "Our DFT code, r²SCAN single point with band energies (7 atoms, 128 k-points, bands at 4 k-points): 10 s on 4 vCPUs (Intel Xeon).", "Our DFT code, r²SCAN DFPT Γ-point phonons, permittivity and Born charges with their ground state (7 atoms, 98 k-points, further k-points of its own for the field's response): 14 s on 16 vCPUs (AMD EPYC).", "pydefect, finite-size charge corrections, 43 runs: 2 to 3 s each on 4 vCPUs (AMD EPYC), summing to 92 s.", "Its runs, timed or not, include those on the perfect crystal, and the semilocal search for the defect's structures."]}}